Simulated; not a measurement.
{"fragment": "CCHCH2CCCHCHC", "formula": "C8H5", "face": "Ir(111)", "about": "Part of a network of reactions for the thermal atomic layer deposition of Ir on itself. The slab was cut from the crystal at rev-vdW-DF2's lattice (a = 3.859 Å), and is 11.1 Å thick, with its lowest 67% of atoms held. In rev-vdW-DF2's tests of this slab with Cl, CO and an adatom, a finer k-mesh than the energies' moved an energy of adsorption by up to 0.02 eV (1.0%), a wider cell (where the site was the same) by 0.05 eV (2.3%), and more held layers by 0.06 eV (2.9%), where the percentages are of those energies' mean size.", "method": "Plane-wave PAW DFT. rev-vdW-DF2 made the structures and vibrations, from starts that learned potentials proposed, and r²SCAN+rVV10, optB88-vdW and RPBE are single points on those structures. optB88-vdW is close kin to rev-vdW-DF2, so their agreement shows little, and RPBE has no dispersion, so it binds large fragments too weakly. A star marks what is adsorbed. Each fragment is alone in its cell on a clean face, where a film that grows is crowded and rough. Energies are electronic, with no zero-point energy unless they say so. The slab is Ir96, with its lowest 64 atoms held, in a cell of 1.03 nm² by 27.5 Å, with a dipole correction. Its k-mesh is 2×2 shifted for structures and 3×3 shifted for energies, which are extrapolated from a Gaussian smearing of 0.2 eV. Each energy had a search for lower electronic states. rev-vdW-DF2's also tested for a magnet, and the other methods have spin only where it found one. Free molecules and solids were relaxed in rev-vdW-DF2 too, in cells and meshes of their own, and each method has one cutoff for them and the slab. Atoms count as bonded within 1.22 times the sum of their covalent radii plus 0.1 Å, and hollows of different stacking aren't told apart. Wavenumbers are with the slab held still, so by the reduced mass the stretch of a bond to one of its atoms is too low, by up to about half where that atom is much the lighter.", "search": "The learned potential PET-MAD relaxed 112 starts, which were made by docking it at random sites. It then tried 96 changes to the lowest. Another learned potential relaxed 144 more starts. DFT relaxed 5 of the proposed structures.", "known_errors": ["Against 9 binding energies of H, O and small molecules on Ru, Rh and Ir, derived from measurements, the mean absolute error was 0.33 eV (29% of the mean size) in rev-vdW-DF2, 0.49 (43%) in r²SCAN+rVV10, 0.33 (29%) in optB88-vdW and 0.29 (25%) in RPBE. In rev-vdW-DF2, all of them were too strong. RPBE's error is mostly that of NH₃ and two alkanes, which it binds too weakly or not at all. In rev-vdW-DF2, 7 differences between them of over 0.2 eV (0.61 on average) were 25% off, and 100% had the right sign. So rev-vdW-DF2 missed our pass mark (0.2 eV and 25%, with differences under 50% off and 85% right in sign). Trends between faces are barely tested. No measured case had a halogen, a precursor or a large ligand, or was on Mo or a compound.", "A random 75 early fragments were searched again, about three times as hard and from another seed. In rev-vdW-DF2 that found a state over 0.1 eV lower (3% of a mean formation energy) in 6 of them, by at most 0.8 eV. The larger ones among them had had about 50 to 65 starts on PET-MAD, where later ones have 112."], "first_starts_that_became_something_else_on_PET-MAD": {"CHCCH2CCCHCHC*": 1, "cyclo[C(CH2CHC)CCHCHC]*": 1, "cyclo[CCCH2CHCCCHCH]*": 1, "cyclo[CCCH(CHC)CCHCH2]*": 1, "others": 3}, "formation_energy_eV": {"reaction": "8 CH4(g) → CCHCH2CCCHCHC* + 13.5 H2(g)", "rev-vdW-DF2": 7.23, "r²SCAN+rVV10": 8.0, "optB88-vdW": 7.45, "RPBE": 9.95, "range": "2.72 eV, 33% of their mean size (0.77 eV without RPBE)", "signs": "agree"}, "in_rev-vdW-DF2": {"bonded": "C to 3 Ir (×2); C to 1 Ir (×2); C to 2 Ir", "bonds_to_the_slab_Å": {"C1–Ir(s)": [2.0, 2.02, 2.07], "C6–Ir(s)": [2.0], "C7–Ir(s)": [2.09, 2.19], "C11–Ir(s)": [2.24], "C13–Ir(s)": [1.94, 2.03, 2.13]}, "own_bonds_Å": {"C1–C2": 1.43, "C2–C4": 1.38, "C4–C6": 1.42, "C6–C7": 1.4, "C7–C8": 1.51, "C8–C11": 1.51, "C11–C13": 1.42}, "bader_charge_e": -0.81, "bader_charges_e": {"C1": -0.37, "C2": 0.01, "C4": 0.01, "C6": -0.13, "C7": -0.19, "C8": 0.07, "C11": -0.05, "C13": -0.38}, "work_function_eV": {"clean": 5.75, "with_it": 4.51}, "d_band_centre_of_the_bonded_atoms_when_clean_eV": -2.13, "largest_move_of_a_slab_atom_Å": 0.26, "wavenumbers_cm-1": "102 195 224 279 306 332 359 396 417 451 472 498 521 567 670 701 752 783 841 883 904 933 982 1069 1101 1128 1137 1168 1241 1324 1357 1399 1410 1448 2881 2959 3051 3067 3093", "poses_and_their_eV_above_it_on_the_structures_mesh": [["C to 3 Ir (×2); C to 1 Ir (×2); C to 2 Ir", 0.0], ["C to 3 Ir (×2); C to 2 Ir (×2); C to 1 Ir", 0.24], ["C to 3 Ir (×2); C to 2 Ir (×2); C to 1 Ir", 0.32], ["C to 3 Ir (×2); C to 1 Ir (×3); C to 2 Ir (×2)", 0.35]], "structure_Å": "C1 0.00 0.00 1.31; C2 -0.05 0.24 2.72; H3 -0.04 -0.59 3.43; C4 -0.11 1.57 3.07; H5 -0.17 1.92 4.10; C6 -0.12 2.46 1.96; C7 -0.22 3.85 1.78; C8 -0.24 4.93 2.84; H9 -1.28 5.17 3.13; H10 0.30 4.59 3.75; C11 0.48 6.12 2.26; H12 0.55 7.04 2.84; C13 1.50 5.76 1.35; Ir(s) 1.41 -0.70 0.07; Ir(s) -0.01 1.69 0.11; Ir(s) -1.42 -0.69 0.05; Ir(s) -1.40 4.07 0.08; Ir(s) 1.35 4.06 0.26; Ir(s) -0.08 6.52 0.13; Ir(s) 2.79 6.45 0.07"}, "run_times": ["a search for a fragment's poses with the learned potential PET-MAD (109 atoms): 1,219 s on 16 vCPUs (AMD EPYC).", "relaxations with a learned potential, and not DFT (109 atoms): 30 s on one shared H100.", "rev-vdW-DF2 relaxation of a slab, 6 runs (96 to 109 atoms): 58 to 188 s each on 16 vCPUs (AMD EPYC).", "rev-vdW-DF2 single point on a slab, with a search for lower electronic states, 3 runs (96 to 109 atoms): 30 to 749 s each on 16 vCPUs (AMD EPYC).", "r²SCAN+rVV10 single point on a slab, with a search for lower electronic states, 2 runs (96 to 109 atoms): 206 to 374 s each on 16 vCPUs (AMD EPYC).", "optB88-vdW single point on a slab, with a search for lower electronic states, 2 runs (96 to 109 atoms): 52 to 117 s each on 16 vCPUs (AMD EPYC).", "RPBE single point on a slab, with a search for lower electronic states, 2 runs (96 to 109 atoms): 39 to 113 s each on 16 vCPUs (AMD EPYC).", "rev-vdW-DF2 force constants of an adsorbate by finite differences in the DFT code, 3 runs (109 atoms): 724 to 881 s each on 16 vCPUs (AMD EPYC)."]}